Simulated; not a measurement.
{"material": "perovskite LaScO₃, as a (110) film at 0% biaxial strain", "wanted": "its permittivity, soft modes and gap, as a capacitor's dielectric", "series": ["perovskite LaScO₃, as a (hkl) film at 0% biaxial strain: the film's plane changes", "perovskite LaMO₃, as a (110) film at 0% biaxial strain: M changes", "perovskite LaScO₃, as a (110) film under biaxial strain: the strain changes", "perovskite AScO₃, as a (110) film at 0% biaxial strain: A changes"], "method": "Plane-wave PAW DFT in VASP 6.6.1 (a patched build, r10), at 0 K and without spin, in a neutral periodic cell, La₄Sc₄O₁₂. It has a cutoff of 600 eV, mostly the GW potentials, a correction for Pulay stress, and 16 k-points, moved a quarter of a step off Γ. The learned potential PET-MAD searched for distortions from 34 shaken starts, in 2 orientations, and PBEsol relaxed its lowest 3 minima and went on from the lowest. Each functional relaxed the atoms and the lattice itself, and went on downhill wherever a vibration at Γ was unstable, alone or with a strain, whose stiffness was taken from the learned potential. So only distortions with this cell's period were tried. The film is a bulk cell with no surfaces, which can stretch and shear out of its plane. Its strain is counted from the stress-free cell's lattice in the same functional, made cubic at its own volume, and is positive in tension. Force constants are by central differences: along all 57 directions in PBEsol, and along the soft and polar ones (9 in r²SCAN+rVV10 and 9 in the LDA) in the others, with PBEsol's between the rest. Optical permittivities and Born charges are by perturbation theory, which VASP doesn't have for meta-GGAs. So each permittivity that is labelled r²SCAN+rVV10 has that functional's structure and forces, but PBEsol's optical part and Born charges on that structure. For fields of 1 MV/cm, the atoms are relaxed at fixed strain under the field's forces on their zero-field Born charges, with the symmetry that the field leaves. Gaps are on a finer mesh through Γ. A hybrid's is for the r²SCAN+rVV10 structure, as PBEsol's gap there plus the hybrid's change from it on a coarse mesh. The dielectric-dependent hybrid is PBE0 with its share of exact exchange set to 1 over PBEsol's mean optical permittivity there.", "definitions": "Permittivities are relative and at fixed strain, for one domain with classical ions at 0 K, and have no part from moving walls, hopping defects or carriers. a, b and c are the conventional axes of the ideal perovskite structure, as this cell deforms them. Where it shears them, values along a, b and c are along the three perpendicular directions that lie nearest to them. A mean is a third of the trace. A numerical range is for every force constant being 0.1 eV/Å² stiffer or softer, and a permittivity is given as over a value where a direction that carries a dipole is too flat to resolve. The permittivity between two fields is the change in electric displacement over the change in field, each applied to the relaxed cell. An axis's soft mode is the lowest transverse vibration that gives at least a tenth of the ions' permittivity along it, or else the one that gives most. Where several give about a tenth, a slight change in the forces can change which that is. Even with no strain, a film's plane can split equal vibrations, and so their share. Vibrations within 5 per cm of each other count as one. A negative frequency is an imaginary one. A polar distortion is one that allows a polarisation which the ions on their ideal sites wouldn't, and may be only a dopant's off-centring. Shifts are from the nearest ideal sites, less the anions' mean shift. Their polarisation has no part from the electrons, and includes that of the atoms that move around a dopant or vacancy, which isn't ferroelectricity. Space groups hold within 0.012 Å, and coordinations are Hoppe's effective ones. A cell's framework is the bonds of the cations on Sc's sites, up to 1.3 times each one's mean length. The cell counts as its phase while it keeps most of the ideal framework's bonds, gains few others, and keeps roughly its shape, so it may be tilted, distorted, or rebuilt around a dopant.", "known_errors": ["Against measurements, where the first method is judged by marks that were set beforehand. In these checks alone, a cell with any polar distortion counts as having a 1/ε of 0, since none of the measured crystals is ferroelectric.", "1/ε of zirconates, hafnates, scandates and like perovskites at room temperature, in r²SCAN+rVV10, PBEsol and the LDA: 22 values are off by a mean 10%, 13% and 11%, or with signs −2.5%, −8% and −2.3% (mark 20%). That passes.", "1/ε between undoped oxides or their axes, in r²SCAN+rVV10, PBEsol and the LDA: 20 changes are off by 23%, 24% and 26% of their mean size (mark 50%); the sign is right in 20, 20 and 20 of 20 (mark 80%). That passes. Scored again afterwards, with each polar cell's own permittivity: 20 changes are off by 24%, 26% and 26% of their mean size; the sign is right in 20, 19 and 20 of 20.", "Anatase's soft mode under strain, with no measurement on strained rutile, in r²SCAN+rVV10, PBEsol and the LDA: 3 changes are off by 113%, 121% and 62% of their mean size (mark 50%); the sign is right in 3, 3 and 3 of 3 (mark 100%). That misses.", "The permittivity in a field has no check against measurements for such oxides.", "Undoped oxides' soft modes at room temperature, in r²SCAN+rVV10, PBEsol and the LDA: 11 values are off by a mean 17%, 27% and 15%, or with signs −14%, −27% and −9% (mark 15%). That misses.", "Lattice constants from rutile to RuO₂, IrO₂ and SnO₂, in r²SCAN+rVV10, PBEsol and the LDA: 6 changes are off by 10%, 17% and 16% of their mean size (mark 20%); the sign is right in 6, 6 and 6 of 6 (mark 100%). That passes.", "Undoped oxides' lattice constants at room temperature, in r²SCAN+rVV10, PBEsol and the LDA: 12 values are off by a mean 0.2%, 0.3% and 1.2%, or with signs −0.2%, −0.3% and −1.2% (mark 0.5%). That passes.", "Undoped oxides' optical permittivity, which for the first method is PBEsol's on its structure, in r²SCAN+rVV10, PBEsol and the LDA: 7 values are off by a mean 15%, 16% and 15%, or with signs 15%, 16% and 15% (mark 10%). That misses.", "Undoped oxides' gaps, mostly optical ones, in HSE06, the dielectric-dependent hybrid, r²SCAN+rVV10, PBEsol and the LDA: 18 values are off by a mean 8%, 6%, 29%, 42% and 40%, or with signs −2.6%, 3.0%, −29%, −42% and −40% (mark 10%); 11 changes are off by 38%, 20%, 38%, 48% and 43% of their mean size (mark 50%); the sign is right in 10, 11, 10, 9 and 10 of 11 (mark 80%). That passes.", "A ferroelectric cell's permittivity is that of one frozen domain. So a dopant or strain that makes it more polar can lower it here, and yet raise it at room temperature, by bringing the Curie point nearer. No such permittivity has a check against measurements.", "A finer k-mesh moved a soft mode's force constant by up to 0.1 eV/Å² in rutile, anatase and SrTiO₃, which is about 3% of a permittivity of 100, and 30% of one of 1,000. Equivalent axes can differ by as much. Four cases were repeated whole on finer meshes, which moved their gaps by under 1%.", "In the first 63 repeats in Quantum ESPRESSO, with other potentials, PBEsol's 1/ε differed by a median 3%. Soft crystals differed more: KTaO₃'s permittivity was about 330 here and 2,500 there, and BaO's 109 and 75.", "The learned potential slightly favours polar forms. Of the first 135 cells that were searched again from another seed, two ended lower, by 1 and 4 meV per formula unit. "], "static_permittivity_normal_to_the_film": {"r²SCAN+rVV10": 29.9, "PBEsol": 32.1, "LDA": 30.3}, "static_permittivity_along_a_b_c": {"r²SCAN+rVV10": [29.9, 30.1, 29.8], "PBEsol": [31.4, 32.9, 31.1], "LDA": [29.7, 31.0, 29.3]}, "mean_static_permittivity": {"r²SCAN+rVV10": 29.9, "PBEsol": 31.8, "LDA": 30.0}, "principal_static_permittivities": {"r²SCAN+rVV10": [28.8, 30.0, 30.9], "PBEsol": [29.7, 32.4, 33.2], "LDA": [28.3, 30.5, 31.3]}, "optical_permittivity_along_a_b_c": {"PBEsol on the r²SCAN+rVV10 structure": [5.14, 4.99, 5.14], "PBEsol": [5.14, 4.97, 5.14], "LDA": [5.16, 5.0, 5.16]}, "normal to the film": {"static_permittivity's_numerical_range": {"r²SCAN+rVV10": [29.3, 30.6], "PBEsol": [31.4, 32.9], "LDA": [29.7, 31.0]}, "permittivity_between_fields_of_±1_MV_per_cm": {"r²SCAN+rVV10": 29.9, "PBEsol": 32.4, "LDA": 30.3}, "polarisation_gained_in_each_field_uC_per_cm2": {"r²SCAN+rVV10": [2.56, 2.56], "PBEsol": [2.78, 2.78], "LDA": [2.59, 2.59]}, "energy_stored_in_each_field_J_per_cm3": {"r²SCAN+rVV10": [1.27, 1.27], "PBEsol": [1.4, 1.4], "LDA": [1.3, 1.3]}}, "soft_mode_along_a_b_c_per_cm": {"r²SCAN+rVV10": [160, 140, 160], "PBEsol": [155, 132, 155], "LDA": [161, 139, 161]}, "its_share_of_the_ions'_permittivity": {"r²SCAN+rVV10": [0.3, 0.58, 0.28], "PBEsol": [0.3, 0.6, 0.28], "LDA": [0.29, 0.6, 0.28]}, "the_cell's_lowest_and_highest_optical_vibration_per_cm": {"PBEsol": [90, 662]}, "gap_eV": {"r²SCAN+rVV10": 4.47, "PBEsol": 3.9, "LDA": 3.86, "HSE06": 5.84, "dielectric-dependent hybrid": 6.03}, "dielectric-dependent_hybrid's_share_of_exact_exchange": 0.197, "space_group": {"r²SCAN+rVV10": "P-1", "PBEsol": "P-1", "LDA": "P-1"}, "a_b_c_A": {"r²SCAN+rVV10": [4.044, 4.036, 4.041], "PBEsol": [4.031, 4.021, 4.027], "LDA": [3.999, 3.984, 3.993]}, "angles_deg": {"r²SCAN+rVV10": [90.5, 90.5, 90.0], "PBEsol": [90.6, 90.6, 90.0], "LDA": [90.5, 90.5, 90.0]}, "volume_per_formula_unit_A3": {"r²SCAN+rVV10": 65.97, "PBEsol": 65.26, "LDA": 63.6}, "mean_polar_shift_of_Sc_along_a_b_c_A": {"r²SCAN+rVV10": [0.0, 0.0, 0.0], "PBEsol": [0.0, 0.0, 0.0], "LDA": [0.0, 0.0, 0.0]}, "mean_angle_at_the_anions_that_join_octahedra_deg": {"r²SCAN+rVV10": 148.8, "PBEsol": 148.1, "LDA": 148.5}, "as_a_film": {"normal_along_a_b_c": [0.71, 0.71, 0.01], "mean_stress_in_the_plane_GPa": {"r²SCAN+rVV10": 0.0, "PBEsol": -0.1, "LDA": -0.1}, "energy_over_the_stress-free_cell_meV_per_formula_unit": {"r²SCAN+rVV10": 3.1, "PBEsol": 4.0, "LDA": 3.4}}, "what_explains_them_in_r²SCAN+rVV10": {"by_element": {"La": {"mean_bond_A": 2.518, "shortest_bond_A": 2.383, "coordination": 6.6, "largest_shift_A": 0.24, "mean_PBEsol_born_charge_along_a_b_c_e": [4.32, 3.96, 4.32]}, "Sc": {"mean_bond_A": 2.097, "shortest_bond_A": 2.089, "coordination": 6.0, "largest_shift_A": 0.0, "mean_PBEsol_born_charge_along_a_b_c_e": [4.05, 4.04, 4.06]}, "O": {"largest_shift_A": 0.58, "mean_PBEsol_born_charge_along_a_b_c_e": [-2.79, -2.67, -2.79]}}, "framework's_bonds": {"ideal": 24, "lost": 0, "new": 0}, "valence_edge": {"over_the_mean_potential_at_the_oxygen_cores_eV": 121.57, "elements'_shares": {"O": 0.95}}, "conduction_edge": {"over_the_mean_potential_at_the_oxygen_cores_eV": 126.04, "elements'_shares": {"Sc": 0.58, "La": 0.37}}}, "changes": {"from": "perovskite LaScO₃, stress-free", "1000 over the mean static permittivity": {"r²SCAN+rVV10": -0.2, "PBEsol": -0.3, "LDA": -0.3, "methods_agree_on_the_sign": "too close to tell"}, "the gap, in eV": {"r²SCAN+rVV10": -0.04, "PBEsol": -0.03, "LDA": -0.03, "HSE06": -0.03, "dielectric-dependent hybrid": -0.03, "methods_agree_on_the_sign": "yes"}}, "r²SCAN+rVV10_structure": {"cell_A": [[4.044, -0.005, -4.076], [4.044, -0.005, 4.007], [-0.005, -8.072, 0.069]], "fractional_positions": {"La": "0.9588 0.0099 0.5003; 0.0412 0.9901 0.9997; 0.4588 0.4902 0.4995; 0.5412 0.5098 0.0005", "Sc": "0.0000 0.5000 0.7500; 0.0000 0.5000 0.2500; 0.5000 0.0000 0.7500; 0.5000 0.0000 0.2500", "O": "0.0303 0.5976 0.4997; 0.9697 0.4024 0.0003; 0.2046 0.2058 0.6982; 0.5304 0.9024 0.5003; 0.2047 0.2049 0.3019; 0.4696 0.0976 0.9997; 0.2949 0.7057 0.8019; 0.2957 0.7049 0.1983; 0.7051 0.2943 0.6981; 0.7954 0.7942 0.8018; 0.7043 0.2951 0.3017; 0.7953 0.7951 0.1981"}}, "run_times": ["a search with the learned potential PET-MAD, 2 runs (20 atoms): 70 to 88 s each on 16 vCPUs (AMD EPYC).", "PBEsol relaxation in VASP, 6 runs (20 atoms): 150 to 726 s each on 16 vCPUs (AMD EPYC, Intel Xeon).", "PBEsol forces on displaced atoms in VASP, 6 runs (20 atoms): 819 to 1,429 s each on 16 vCPUs (AMD EPYC, Intel Xeon).", "r²SCAN+rVV10 relaxation in VASP, 2 runs (20 atoms): 617 to 643 s each on 16 vCPUs (AMD EPYC, Intel Xeon).", "PBEsol permittivity and Born charges by perturbation theory in VASP, 3 runs (20 atoms): 823 to 2,696 s each on 16 vCPUs (AMD EPYC).", "r²SCAN+rVV10 forces on displaced atoms in VASP, 5 runs (20 atoms): 855 to 1,093 s each on 16 vCPUs (AMD EPYC, Intel Xeon).", "r²SCAN+rVV10 relaxation under constant forces in VASP (20 atoms): 1,168 s on 16 vCPUs (AMD EPYC).", "r²SCAN+rVV10 levels on a fine mesh in VASP (20 atoms): 589 s on 16 vCPUs (AMD EPYC).", "PBEsol relaxation under constant forces in VASP (20 atoms): 172 s on 16 vCPUs (AMD EPYC).", "PBEsol levels on a fine mesh in VASP, 3 runs (20 atoms): 166 to 275 s each on 16 vCPUs (AMD EPYC, Intel Xeon).", "LDA relaxation in VASP, 2 runs (20 atoms): 294 to 298 s each on 16 vCPUs (AMD EPYC).", "LDA forces on displaced atoms in VASP, 2 runs (20 atoms): 513 to 713 s each on 16 vCPUs (AMD EPYC).", "LDA permittivity and Born charges by perturbation theory in VASP (20 atoms): 778 s on 16 vCPUs (AMD EPYC).", "LDA relaxation under constant forces in VASP (20 atoms): 263 s on 16 vCPUs (AMD EPYC).", "LDA levels on a fine mesh in VASP (20 atoms): 270 s on 16 vCPUs (AMD EPYC).", "HSE06 single point in VASP, 2 runs (20 atoms): 379 to 385 s each on 32 vCPUs (AMD EPYC, Intel Xeon).", "dielectric-dependent hybrid single point in VASP (20 atoms): 248 s on 32 vCPUs (Intel Xeon)."]}